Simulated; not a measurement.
{"material": "amorphous Zr₅₀Pb₂₅Ti₂₅ oxide", "nominal_atomic_percent": {"O": 63.64, "Pb": 9.09, "Ti": 9.09, "Zr": 18.18}, "how_its_cells_were_made": "The learned potential PET-MAD-S 1.6 cooled 6 melts of about 99 atoms (starting temperature 3900 to 4300 K) at 85 to 95 K/ps, with its pressure corrected to DFT's, to 45% of their starting temperature, and then to 300 K in a few ps. VASP, in r²SCAN+rVV10 without spin, then relaxed each glass's atoms and volume at 0 K. Springs kept the hot anions from pairing. So fast a quench leaves more disorder than a real glass has, and the composition may really crystallise or unmix.", "cell": "Number 3 of 6. One cell's values scatter about the glass's.", "atoms_in_the_cell": {"O": 63, "Pb": 9, "Ti": 9, "Zr": 18}, "structure": {"method": "A learned potential's quench, last relaxed in r²SCAN+rVV10 by our DFT code.", "cubic_cell_side_angstrom": 11.183, "positions_angstrom": {"O": [[2.47, 6.79, 4.63], [5.2, 1.47, 10.29], [7.09, 9.0, 6.96], [10.63, 4.65, 7.43], [8.63, 2.09, 3.19], [8.32, 10.68, 3.37], [6.15, 2.56, 4.61], [0.4, 6.85, 2.61], [3.5, 6.91, 1.52], [8.42, 8.04, 4.98], [2.61, 1.1, 8.93], [7.04, 8.56, 1.62], [0.87, 0.11, 2.63], [9.72, 9.12, 7.4], [8.6, 6.36, 7.12], [11.04, 2.3, 4.11], [1.65, 3.73, 10.46], [5.94, 2.38, 1.7], [1.99, 3.97, 5.1], [4.26, 10.69, 6.84], [10.74, 4.83, 4.42], [3.39, 9.19, 3.31], [5.07, 8.67, 5.32], [4.43, 4.84, 5.81], [8.28, 2.45, 8.52], [4.31, 3.7, 8.43], [6.23, 6.4, 4.96], [7.29, 4.98, 0.84], [1.49, 8.89, 1.17], [3.39, 7.91, 7.23], [0.53, 1.49, 6.84], [0.54, 6.99, 8.28], [3.55, 2.02, 6.2], [4.49, 9.64, 0.64], [7.99, 9.93, 10.76], [7.98, 7.47, 10.05], [5.66, 6.86, 7.5], [0.79, 6.09, 11.1], [5.59, 9.6, 9.38], [6.84, 0.08, 1.42], [9.31, 3.13, 5.96], [1.91, 4.49, 1.98], [9.75, 8.76, 1.89], [3.07, 1.46, 0.71], [9.75, 4.83, 9.8], [1.76, 3.92, 7.64], [4.65, 0.51, 3.02], [1.1, 10.13, 7.45], [2.45, 11.1, 4.96], [9.86, 11.06, 9.23], [6.38, 11.05, 4.93], [10.25, 10.66, 5.06], [9.72, 0.21, 1.25], [10.81, 8.64, 10.51], [7.12, 4.99, 9.28], [5.3, 4.73, 3.03], [9.55, 6.3, 0.85], [8.45, 0.34, 6.73], [5.28, 6.84, 10.49], [7.91, 4.61, 4.01], [4.41, 4.23, 0.05], [2.92, 5.92, 9.46], [6.89, 4.13, 6.61]], "Pb": [[0.63, 10.91, 0.29], [8.09, 6.81, 2.84], [10.57, 7.22, 6.32], [2.47, 1.79, 3.21], [1.98, 8.46, 8.99], [8.28, 1.22, 10.47], [1.12, 9.37, 4.06], [11.05, 4.13, 0.8], [6.52, 1.74, 7.08]], "Ti": [[6.21, 4.37, 4.84], [7.27, 7.22, 6.26], [8.33, 9.97, 1.53], [9.34, 3.53, 4.23], [8.32, 5.72, 10.64], [10.95, 7.56, 1.06], [3.24, 8.66, 1.61], [3.35, 3.67, 6.71], [5.74, 4.14, 1.44]], "Zr": [[0.32, 3.36, 6.09], [6.22, 8.53, 10.92], [8.16, 10.05, 5.41], [4.89, 0.55, 0.82], [9.28, 9.03, 9.41], [6.76, 1.13, 3.27], [5.13, 9.04, 7.58], [4.16, 6.89, 5.62], [3.41, 2.46, 10.06], [8.58, 4.25, 7.82], [0.76, 5.15, 9.01], [10.19, 0.64, 3.31], [2.8, 5.51, 0.28], [1.4, 5.43, 3.68], [10.4, 11.13, 7.26], [4.38, 10.45, 4.67], [2.42, 0.44, 7.07], [5.17, 5.53, 8.99]]}}, "density": {"method": "The volume that VASP's r²SCAN+rVV10 gave after the learned potential's quench.", "known_error": "It was 4% from the measured density (root mean square) in 45 oxide glasses and dense films.", "g_per_cm3": 5.87}, "thermal_conductivity": {"method": "Calculated by the harmonic theory of Allen and Feldman, in r²SCAN+rVV10 without spin, by our plane-wave PAW DFT code. That relaxed the cell's atoms again at its volume, to 0.003 eV/Å, and found its force constants by perturbation theory, at 500 eV and Γ. They were interpolated to 4×4×4 wavevectors, with the long-ranged forces of the Born charges. A mode's diffusivity sums its couplings to the others by the heat flux, and we gave that sum's delta function a Gaussian's standard deviation of 1.1 meV, which is four spacings of the lower half of the modes. The modes have Bose–Einstein statistics, and the structure is frozen at every temperature. Anharmonicity, the long free paths of sound waves, any electrons' heat and a film's interfaces are left out.", "known_error": "It usually reads low, and it failed its check on films. For about 55 bulk oxide glasses at room temperature, it gave a median 0.8 of the measured value, and 0.65 to 1.1 for eight in ten. About a quarter of those were measured as diffusivities, which we multiplied by our own heat capacities. For 19 oxide and nitride films the median was 0.8 too, but that range was 0.5 to 1.6, and it predicted the changes between one laboratory's films no better than assuming none. In–Zn and In–Ga–Zn oxides read 0.45 to 0.75, and no oxide of Hf or Zr could be checked. Other temperatures are nearly unchecked, and the cold values can be much lower still, as Si₃N₄'s was at 100 K.", "at_300_k_w_per_m_k": 0.78, "along_x_y_and_z_at_300_k_w_per_m_k": [0.831, 0.739, 0.769], "by_temperature_w_per_m_k": {"100 K": 0.369, "150 K": 0.527, "200 K": 0.642, "250 K": 0.723, "300 K": 0.78, "400 K": 0.851, "500 K": 0.891, "600 K": 0.915}}, "dielectric_response": {"method": "Perturbation theory in r²SCAN+rVV10 by our DFT code, on a shifted 2×2×2 mesh, with the ions' part from the harmonic modes at Γ. One soft mode can dominate that part in a cell.", "known_error": "These weren't themselves checked against measurements. In 356 oxide cells both constants were a median 2% above those of a method in VASP, whose static constant erred by about 25% against measured oxides. That one was 1.6 to 1.8 times too high for five of nine films with much La or Zr, and only 0.4 to 0.6 of the four highest measured constants, those of Nb₂O₅, SrTa₂O₆, LaLuO₃ and a bismuth borate.", "electronic_dielectric_constant": 4.81, "static_dielectric_constant": 28.3, "mean_born_charges_e": {"O": -2.65, "Pb": 3.17, "Ti": 4.92, "Zr": 5.23}}, "run_times": ["r²SCAN+rVV10 relaxation, perturbation theory with a field and Allen–Feldman sums in our DFT code (99 atoms): 601 s on 16 vCPUs (AMD EPYC)."]}